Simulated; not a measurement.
{"formula": "TlZn(SO4)Cl", "space_group": "P2_1/c", "property": "orbital make-up of the electronic states", "method": {"name": "r²SCAN, with Löwdin's projections of the states", "program": "our DFT code", "known_error": "In our tests on 61 crystals, our DFT code and VASP agreed within 0.05 eV on a centre and 1 point on a share nine times in ten, but another choice of orbitals often changes a share by 10 to 60% of itself, and typically moves a centre by 0.1 eV, or by 0.3 for an early metal's d and 0.7 for a metal's p."}, "notes": ["Our DFT code projects the states on free atoms' orbitals, made orthogonal by Löwdin's method, and our own script averages over energy, so counts and shares are approximate.", "A shell's centre is the mean energy of the middle 80% of its filled states, over all its element's atoms, and its marks are the means around their 10% and 90% points. Its count includes its share of the bonds, so a formally empty shell has one too.", "What a shell has below the lowest energy that is counted, as in the 2s bands of N, O and F, is left out, so its count can be short.", "In our tests against measurement (in arXiv:1505.05245 and arXiv:2007.11150), r²SCAN put the d states of Zn and Cd 1.6 to 3.2 eV too high.", "Energies are from the valence-band top, and states are counted down to −12 eV, or −17 for Tl 6s and Zn 3d. A shell may have gaps between its marks, so its centre is a mean and needn't be a level. Weight in a distant band can pull a mark far out, and the centre too.", "The shares of the highest filled and the lowest empty state are means over any states that are degenerate with them. Those within 0.3 eV can differ, since a flatter band nearby can outweigh that state.", "The rest of the states lies in shells that aren't named, such as most elements' outer s, or in no orbital, as between the atoms. Most metals' empty p shells aren't projected on, so their neighbours' counts and shares take in part of that weight.", "These states are calculated without spin–orbit coupling, which would split Tl 6p.", "The remaining notes are on the crystal's structure and ground state.", "The gap in r²SCAN is typically 20 to 30% too narrow, by our tests.", "With spin–orbit coupling a gap in r²SCAN is usually too narrow, so it needn't be nearer the real one than the gap without."], "values": {"filled_shells": {"Tl 6s": {"electrons_per_atom": 2.0, "centre_eV": -2.18, "lower_mark_eV": -4.3, "upper_mark_eV": -0.2}, "Tl 6p": {"electrons_per_atom": 0.5, "centre_eV": -2.8, "lower_mark_eV": -6.9, "upper_mark_eV": -0.8}, "Zn 3d": {"electrons_per_atom": 10.0, "centre_eV": -4.61, "lower_mark_eV": -5.7, "upper_mark_eV": -2.7}, "S 3p": {"electrons_per_atom": 1.2, "centre_eV": -6.53, "lower_mark_eV": -7.7, "upper_mark_eV": -3.6}, "Cl 3p": {"electrons_per_atom": 5.6, "centre_eV": -1.48, "lower_mark_eV": -3.8, "upper_mark_eV": -0.4}, "O 2p": {"electrons_per_atom": 4.9, "centre_eV": -3.3, "lower_mark_eV": -7.6, "upper_mark_eV": -0.7}}, "shares_within_0.3_eV_of_the_valence_band_top_percent": {"Cl 3p": 40, "Tl 6s": 29, "O 2p": 26, "Zn 3d": 2, "Tl 6p": 1, "the rest": 1}, "shares_within_0.3_eV_of_the_conduction_band_bottom_percent": {"Tl 6p": 60, "Cl 3p": 3, "O 2p": 3, "the rest": 32}, "shares_of_the_highest_filled_state_percent": {"Cl 3p": 43, "Tl 6s": 27, "O 2p": 26, "Zn 3d": 2, "the rest": 1}, "shares_of_the_lowest_empty_state_percent": {"Tl 6p": 57, "Cl 3p": 3, "O 2p": 3, "the rest": 36}}, "structure": {"cell": {"a": 7.223, "b": 9.594, "c": 8.113, "beta": 94.11}, "sites": [["Tl", "4e", 0.1299, 0.0888, 0.291], ["Zn", "4e", 0.4053, 0.6997, 0.4623], ["S", "4e", 0.3884, 0.0624, 0.7282], ["Cl", "4e", 0.1231, 0.682, 0.5441], ["O", "4e", 0.2054, 0.0692, 0.6416], ["O", "4e", 0.385, 0.1431, 0.886], ["O", "4e", 0.4465, 0.5838, 0.2665], ["O", "4e", 0.4648, 0.6189, 0.8729]], "relaxed_in": "r²SCAN", "starting_structure": "a measured one from the Crystallography Open Database"}, "ground_state": {"method": "r²SCAN", "program": "our DFT code", "energy_above_hull_meV_per_atom": 0, "magnetic_order": "none"}, "run_times": {"this_property": ["Our DFT code, r²SCAN single point with density of states (32 atoms, 36 k-points, 336-point k-mesh for the density of states): 69 s on 16 vCPUs (AMD EPYC)."]}}